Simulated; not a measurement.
{"formula": "SrBiO2I", "space_group": "Cmcm", "property": "spin–orbit splittings at the band edges", "method": {"name": "r²SCAN with spin–orbit coupling", "program": "dft", "known_error": "In our tests on 11 semiconductors with no atom heavier than tellurium, r²SCAN's split-off energies were typically 5% under the measured ones (in Carrier and Wei, arXiv:cond-mat/0403409), while its gaps are usually too narrow, and its spin splittings have had only one test against measurement (Sakano et al., arXiv:1205.3005)."}, "notes": ["The bands, and so the gap, were made self-consistent with spin–orbit coupling, with no atom moved.", "The crystal has an inversion, which with time reversal keeps every level twofold, so no band's spins are split.", "Coordinates of k are in the reciprocal axes of the conventional cell.", "The remaining notes are on the crystal's structure and ground state.", "With spin–orbit coupling a gap in r²SCAN is usually too narrow, so it needn't be nearer the real one than the gap without."], "structure": {"cell": {"a": 5.906, "b": 13.7, "c": 5.765}, "sites": [["Sr", "4c", 0, 0.093, 0.25], ["Bi", "4c", 0, 0.427, 0.25], ["O", "8e", 0.27, 0, 0], ["I", "4c", 0, 0.7558, 0.25]], "relaxed_in": "r²SCAN", "starting_structure": "a measured one from the Crystallography Open Database"}, "values": {"r²SCAN_gap_without_the_coupling_eV": 3.34, "r²SCAN_gap_with_the_coupling_eV": 3.14, "valence_top_at": "near k = (0.4, 1, 0.01)", "conduction_bottom_at": "Γ", "valence_spin_splitting_meV": 0, "valence_spin_splitting_coefficient_α_eV_Å": 0, "conduction_spin_splitting_meV": 0, "conduction_spin_splitting_coefficient_α_eV_Å": 0}, "ground_state": {"method": "r²SCAN", "program": "dft", "energy_above_hull_meV_per_atom": 0, "magnetic_order": "none"}, "notes_on_the_results": {"notes": ["Without the coupling, neither edge is a threefold level that lies clear of the other bands, so no split-off energy is given.", "The remaining notes are on the crystal's structure and ground state.", "Without spin–orbit coupling, a wide gap in r²SCAN of an oxide of Bi is typically within about 10% of the measured edge of absorption."]}, "run_times": {"this_property": ["r²SCAN+SOC single point with band energies (10 atoms, 36 k-points, with a search for the band edges over many further k-points): 10 s on 16 vCPUs (AMD EPYC)."]}}